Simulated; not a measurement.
{"series": "added HX (12.3 per nm², or 3 for each (1×1) cell of the unreconstructed face), on bare α-Al₂O₃(1-102)", "what_changes": "the halogen X", "about": "These values are gathered from the members' own records, and the series may have further members that aren't given here. A pair of members is compared in the methods that have both. The methods disagree on it if two put it in opposite orders, each by more than any stated margin, and it's otherwise too close to tell if one is within that margin. Signs are counted likewise. A percentage is null where the mean size is within the margin. Agreement between methods doesn't show that they're right.", "quantities": [{"quantity": "the mean energy of HX(g) → HX(surface, split or whole), in eV", "methods_and_checks": ["r²SCAN+rVV10, on the lowest structures that a search on learned potentials and DFT's relaxations found. A mean or a change counts from the starting surface. RPBE, rev-vdW-DF2 and HSE06 are single points on the r²SCAN+rVV10 structures and lattice, and of those only rev-vdW-DF2 has dispersion. The cell keeps the untreated lattice, so a modified layer can be strained. Energies have no zero-point, thermal or spin–orbit terms, and none is a barrier. These values haven't been checked against measurements."], "members": [{"member": "F", "note": "Back bonds broken in the cell: 20. Added atoms that lie beneath a neighbour, other than H on N, O or a halogen: 3. Atoms other than H, N, O, S and halogens that lie over 1.2 Å from the starting places that they best match: 2 Al (up to 3.8 Å; 1 lifted by over 1.5 Å, and at most 2.8). Still whole: 0 of the 15 HF. New bonds among the surface's own atoms: 2 Al–O. Formed, and still on the surface: 5 H₂O (3 bonded to an atom of the surface).", "r²SCAN+rVV10": -1.79, "RPBE": -1.23, "rev-vdW-DF2": -1.6, "HSE06": -1.52}, {"member": "Cl", "note": "Back bonds broken in the cell: 4. Added atoms that lie beneath a neighbour, other than H on N, O or a halogen: 0. Atoms other than H, N, O, S and halogens that lie over 1.2 Å from the starting places that they best match: 1 Al (up to 2.8 Å; 1 lifted by over 1.5 Å, and at most 2.3). Still whole: 5 of the 15 HCl.", "r²SCAN+rVV10": -1.13, "RPBE": -0.53, "rev-vdW-DF2": -1.01, "HSE06": -0.85}, {"member": "Br", "note": "Back bonds broken in the cell: 5. Added atoms that lie beneath a neighbour, other than H on N, O or a halogen: 1. Atoms other than H, N, O, S and halogens that lie over 1.2 Å from the starting places that they best match: 1 Al (up to 5.8 Å; 1 lifted by over 1.5 Å, and at most 4.8). Still whole: 5 of the 15 HBr.", "r²SCAN+rVV10": -1.1, "RPBE": -0.54, "rev-vdW-DF2": -0.98, "HSE06": -0.83}], "agreement": {"margin": 0.03, "all methods": {"on_each_member's_sign": {"agree": 3, "disagree": 0}, "on_each_pair's_order": {"agree": 2, "disagree": 0, "too_close_to_tell": 1}}, "RPBE against r²SCAN+rVV10": {"on_each_member's_sign": {"agree": 3, "disagree": 0}, "on_each_pair's_order": {"agree": 2, "disagree": 0, "too_close_to_tell": 1}, "mean_difference": 0.573, "mean_absolute_difference_as_percent_of_the_mean_size": 42.8, "mean_absolute_difference_in_changes_between_members_as_percent_of_their_mean_size": 5.8}, "rev-vdW-DF2 against r²SCAN+rVV10": {"on_each_member's_sign": {"agree": 3, "disagree": 0}, "on_each_pair's_order": {"agree": 2, "disagree": 0, "too_close_to_tell": 1}, "mean_difference": 0.143, "mean_absolute_difference_as_percent_of_the_mean_size": 10.7, "mean_absolute_difference_in_changes_between_members_as_percent_of_their_mean_size": 10.1}, "HSE06 against r²SCAN+rVV10": {"on_each_member's_sign": {"agree": 3, "disagree": 0}, "on_each_pair's_order": {"agree": 2, "disagree": 0, "too_close_to_tell": 1}, "mean_difference": 0.273, "mean_absolute_difference_as_percent_of_the_mean_size": 20.4, "mean_absolute_difference_in_changes_between_members_as_percent_of_their_mean_size": 1.4}}}, {"quantity": "the rise of the vacuum level over the slab's inside, in eV", "methods_and_checks": ["r²SCAN+rVV10, on the lowest structures that a search on learned potentials and DFT's relaxations found. A mean or a change counts from the starting surface. RPBE, rev-vdW-DF2 and HSE06 are single points on the r²SCAN+rVV10 structures and lattice, and of those only rev-vdW-DF2 has dispersion. The cell keeps the untreated lattice, so a modified layer can be strained. Energies have no zero-point, thermal or spin–orbit terms, and none is a barrier. These values haven't been checked against measurements. A rebuilt layer's shift of levels depends on the structure that its search ended in, which all the methods share. In 76 such layers a second search moved it by a mean 22% (0.24 eV) in r²SCAN+rVV10, and by up to 2 eV, with a change of sign. It moved 78 plain overlayers' shifts by a mean 4%, and seven of those by 0.05 to 0.5 eV."], "members": [{"member": "F", "r²SCAN+rVV10": 1.28, "RPBE": 1.3, "rev-vdW-DF2": 1.18, "HSE06": 1.41}, {"member": "Cl", "r²SCAN+rVV10": 2.68, "RPBE": 2.67, "rev-vdW-DF2": 2.48, "HSE06": 2.77}, {"member": "Br", "r²SCAN+rVV10": 2.64, "RPBE": 2.6, "rev-vdW-DF2": 2.41, "HSE06": 2.73}], "agreement": {"margin": 0.03, "all methods": {"on_each_member's_sign": {"agree": 3, "disagree": 0}, "on_each_pair's_order": {"agree": 3, "disagree": 0}}, "RPBE against r²SCAN+rVV10": {"on_each_member's_sign": {"agree": 3, "disagree": 0}, "on_each_pair's_order": {"agree": 3, "disagree": 0}, "mean_difference": -0.01, "mean_absolute_difference_as_percent_of_the_mean_size": 1.1, "mean_absolute_difference_in_changes_between_members_as_percent_of_their_mean_size": 4.3}, "rev-vdW-DF2 against r²SCAN+rVV10": {"on_each_member's_sign": {"agree": 3, "disagree": 0}, "on_each_pair's_order": {"agree": 3, "disagree": 0}, "mean_difference": -0.177, "mean_absolute_difference_as_percent_of_the_mean_size": 8.0, "mean_absolute_difference_in_changes_between_members_as_percent_of_their_mean_size": 9.3}, "HSE06 against r²SCAN+rVV10": {"on_each_member's_sign": {"agree": 3, "disagree": 0}, "on_each_pair's_order": {"agree": 3, "disagree": 0}, "mean_difference": 0.103, "mean_absolute_difference_as_percent_of_the_mean_size": 4.7, "mean_absolute_difference_in_changes_between_members_as_percent_of_their_mean_size": 2.9}}}, {"quantity": "the energy to take off AlX₃(g), in eV", "methods_and_checks": ["r²SCAN+rVV10. Each value is one local removal from the lowest structure that a search found, with ligands from within 5 Å. What stays behind was only relaxed, so a value is an upper bound, and can jump by several eV between members with the atom that was within reach and how well its hole heals. All the methods share those structures, so their agreement doesn't make such a jump a trend in etching. None has been checked against a measurement. RPBE, rev-vdW-DF2 and HSE06 are single points on the r²SCAN+rVV10 structures and lattice, and of those only rev-vdW-DF2 has dispersion. The cell keeps the untreated lattice, so a modified layer can be strained. Energies have no zero-point, thermal or spin–orbit terms, and none is a barrier."], "members": [{"member": "F", "note": "Bonds cut: 2 Al–F. It had 3 of its 3 ligands already.", "r²SCAN+rVV10": 2.9, "RPBE": 1.28, "rev-vdW-DF2": 2.35, "HSE06": 2.16}, {"member": "Cl", "note": "Bonds cut: 1 Al–O, 4 Al–Cl and 2 Cl–H. It had 3 of its 3 ligands, but by the net change it left 3 of those behind, and took 3 from other atoms.", "r²SCAN+rVV10": 2.06, "RPBE": -0.24, "rev-vdW-DF2": 1.78, "HSE06": 0.94}, {"member": "Br", "note": "Bonds cut: 1 Al–Br. It had 3 of its 3 ligands already.", "r²SCAN+rVV10": 0.95, "RPBE": -0.09, "rev-vdW-DF2": 0.86, "HSE06": 0.3}], "agreement": {"margin": 0.03, "all methods": {"on_each_member's_sign": {"agree": 1, "disagree": 2}, "on_each_pair's_order": {"agree": 2, "disagree": 1}}, "RPBE against r²SCAN+rVV10": {"on_each_member's_sign": {"agree": 1, "disagree": 2}, "on_each_pair's_order": {"agree": 2, "disagree": 1}, "mean_difference": -1.65, "mean_absolute_difference_as_percent_of_the_mean_size": 83.9, "mean_absolute_difference_in_changes_between_members_as_percent_of_their_mean_size": 64.6}, "rev-vdW-DF2 against r²SCAN+rVV10": {"on_each_member's_sign": {"agree": 3, "disagree": 0}, "on_each_pair's_order": {"agree": 3, "disagree": 0}, "mean_difference": -0.307, "mean_absolute_difference_as_percent_of_the_mean_size": 15.6, "mean_absolute_difference_in_changes_between_members_as_percent_of_their_mean_size": 23.6}, "HSE06 against r²SCAN+rVV10": {"on_each_member's_sign": {"agree": 3, "disagree": 0}, "on_each_pair's_order": {"agree": 3, "disagree": 0}, "mean_difference": -0.837, "mean_absolute_difference_as_percent_of_the_mean_size": 42.5, "mean_absolute_difference_in_changes_between_members_as_percent_of_their_mean_size": 24.1}}}, {"quantity": "the energy to take off H₂O(g), in eV", "methods_and_checks": ["r²SCAN+rVV10. Each value is one local removal from the lowest structure that a search found, with ligands from within 5 Å. What stays behind was only relaxed, so a value is an upper bound, and can jump by several eV between members with the atom that was within reach and how well its hole heals. All the methods share those structures, so their agreement doesn't make such a jump a trend in etching. None has been checked against a measurement. RPBE, rev-vdW-DF2 and HSE06 are single points on the r²SCAN+rVV10 structures and lattice, and of those only rev-vdW-DF2 has dispersion. The cell keeps the untreated lattice, so a modified layer can be strained. Energies have no zero-point, thermal or spin–orbit terms, and none is a barrier."], "members": [{"member": "F", "note": "Bonds cut: none. It had 2 of its 2 ligands already.", "r²SCAN+rVV10": 0.86, "RPBE": 0.43, "rev-vdW-DF2": 0.8, "HSE06": 0.64}, {"member": "Cl", "note": "Bonds cut: 3 Al–O and 1 O–H. It had 1 of its 2 ligands, and took 1 from other atoms.", "r²SCAN+rVV10": 2.21, "RPBE": 0.95, "rev-vdW-DF2": 1.86, "HSE06": 1.75}, {"member": "Br", "note": "Bonds cut: 3 Al–O and 1 O–H. It had 1 of its 2 ligands, and took 1 from other atoms.", "r²SCAN+rVV10": 2.47, "RPBE": 1.45, "rev-vdW-DF2": 2.22, "HSE06": 2.06}], "agreement": {"margin": 0.03, "all methods": {"on_each_member's_sign": {"agree": 3, "disagree": 0}, "on_each_pair's_order": {"agree": 3, "disagree": 0}}, "RPBE against r²SCAN+rVV10": {"on_each_member's_sign": {"agree": 3, "disagree": 0}, "on_each_pair's_order": {"agree": 3, "disagree": 0}, "mean_difference": -0.903, "mean_absolute_difference_as_percent_of_the_mean_size": 48.9, "mean_absolute_difference_in_changes_between_members_as_percent_of_their_mean_size": 51.6}, "rev-vdW-DF2 against r²SCAN+rVV10": {"on_each_member's_sign": {"agree": 3, "disagree": 0}, "on_each_pair's_order": {"agree": 3, "disagree": 0}, "mean_difference": -0.22, "mean_absolute_difference_as_percent_of_the_mean_size": 11.9, "mean_absolute_difference_in_changes_between_members_as_percent_of_their_mean_size": 18.0}, "HSE06 against r²SCAN+rVV10": {"on_each_member's_sign": {"agree": 3, "disagree": 0}, "on_each_pair's_order": {"agree": 3, "disagree": 0}, "mean_difference": -0.363, "mean_absolute_difference_as_percent_of_the_mean_size": 19.7, "mean_absolute_difference_in_changes_between_members_as_percent_of_their_mean_size": 14.9}}}]}